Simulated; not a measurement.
{"material": "amorphous SiO₂/largely crystalline HfO₂ with an oxide layer of 75% Zr and 25% Ce", "family": "dipole layers between amorphous silica and largely crystalline hafnia", "design": {"dopant": "Ce", "codopant": "Zr", "share": 75}, "added_cations_1e14_per_cm2": {"Ce": 1.81, "Zr": 5.44}, "method": "Learned potentials made this structure. NEP89 quenched the two films, and PET-MAD relaxed them, and then, with every mass set to 25 u, melted the middle of the stack at 5000 K, held it at 3200 K for 4.5 ps, cooled it to 1400 K in 9 ps and then to 100 K, and relaxed it. r²SCAN at 500 eV (PAW, Γ point, dipole correction) then relaxed it for up to 12 steps, towards 0.12 eV/Å. Atoms tagged 0 stayed where the potentials put them, and those tagged 2 moved as one body. The undoped stacks' and crystalline oxides' values were calculated beforehand in the DFT code, with the same PAW files. A threshold shift is the vacuum step of a blank, which is the same stack with a layer of HfO₂, less this stack's.", "check_against_measurements": "This method missed its check: for six elements, differences between mean shifts were 0.32 V off, where 0.25 was allowed and predicting no change gives 0.44. That supports a large change's direction, and not its size. The other quantities are unchecked. No measured shift was compared for Ce. No measured shift was compared for Zr.", "limits": "There is no silicon channel, gate metal or fixed charge, and the layer was put at the interface by hand. The potentials have no explicit long-range electrostatics. PET-MAD's energies favour large dipoles more than r²SCAN's do, so it probably exaggerates differences between layers. The slab's free faces can set its gap. The melt's height is fixed by an assumed volume for each oxide, which the added thickness mostly repeats.", "note": "This is one small glass. Its step scatters from glass to glass by 0.6 to 1.2 V, depending on the layer, so only the mean of many is a prediction. A state's shares are as the DFT code divides it among the atoms, and another division would give other shares.", "zero_of_the_shifts": "The blank only adds HfO₂ to HfO₂, which should shift nothing, yet its vacuum step lies 0.26 ± 0.05 V from that of the stack with no layer, for an unknown cause. So the zero of these shifts is unsure by about that much, and those from the blank were mostly more negative than the measured ones.", "threshold_shift_of_all_cells_V": {"mean": -0.289, "standard_error": 0.06, "cells": 124, "mean_from_the_stack_with_no_layer": -0.02}, "r2SCAN": {"vacuum_step_hafnia_less_silica_eV": -2.005, "slab_gap_eV": 1.645, "highest_filled_state_shares": {"Si": 0.01, "O": 0.94, "Hf": 0.03, "Zr": 0.02, "Ce": 0.0}, "lowest_empty_state_shares": {"Si": 0.0, "O": 0.04, "Hf": 0.0, "Zr": 0.0, "Ce": 0.96}, "threshold_shift_V": 0.404, "largest_force_left_eV_per_angstrom": 0.076, "dopants": {"Ce": {"effective_coordination_number": 5.1, "oxygen_bond_angstrom": 2.222, "share_of_its_oxygens_on_Si": 0.45, "share_of_its_oxygens_on_Hf": 0.36}, "Zr": {"effective_coordination_number": 4.89, "oxygen_bond_angstrom": 2.055, "share_of_its_oxygens_on_Si": 0.41, "share_of_its_oxygens_on_Hf": 0.44}}, "Si_O_Si_bridges": 42, "oxygens_on_one_Si": 12, "O_O_bonds": 0}, "structure_from_the_learned_potentials": {"cell_angstrom": [10.5, 10.5, 29.0], "elements": "Si Si Si Si O Si O O O O O O O O Si O Si O O O O Si Si O Si O Si Si O Si O Si O O Si O O Si Si O Si O O O Si O Si O O O O O O O O Si O O O Si O O O O O O Si O O O Si O O O O Hf Hf Hf O O Hf O Hf O Hf O O Hf O O Hf Hf O O Hf Hf O O Hf Hf O O O O Hf O O Hf O Hf O O Hf O O O O O O O Hf O O O O Hf Hf O O O O O Hf Hf O O O O O O O O Hf Hf O O O Zr Zr O Zr O O O O Zr O O Zr O O O O Zr O O Ce Ce", "tags": "101101010100101010011001100100000010100100011100110111110010110101011110122222222111122111122121111111221112212121212212111211212211122212122222111111111111111111111111", "positions_angstrom": [[5.554, 8.558, 13.185], [0.029, 0.477, 6.209], [2.74, 2.159, 12.48], [1.313, 1.14, 9.872], [0.359, 4.674, 5.57], [10.073, 3.564, 10.76], [9.82, 3.483, 7.592], [5.801, 2.804, 10.172], [0.684, 6.24, 7.78], [6.636, 8.718, 11.82], [0.181, 1.954, 5.558], [3.672, 9.9, 7.861], [10.406, 7.448, 10.02], [10.15, 7.222, 5.581], [4.848, 3.86, 9.442], [7.643, 7.976, 5.659], [10.332, 6.071, 9.161], [6.54, 6.491, 7.457], [8.519, 3.264, 5.289], [5.599, 10.27, 9.87], [1.451, 8.215, 12.058], [5.299, 6.483, 8.469], [2.772, 0.63, 7.26], [1.92, 1.978, 13.893], [7.011, 9.991, 10.685], [7.267, 3.893, 7.511], [9.726, 9.904, 8.73], [3.546, 4.867, 11.743], [4.418, 3.445, 7.96], [9.18, 8.419, 6.085], [9.658, 9.838, 5.41], [4.358, 3.107, 6.39], [4.987, 6.878, 5.378], [2.139, 1.494, 8.488], [8.874, 6.285, 13.687], [1.559, 10.446, 6.418], [4.016, 8.742, 12.686], [0.732, 6.16, 6.15], [6.57, 6.749, 5.868], [5.249, 7.965, 9.043], [3.713, 6.039, 6.041], [9.44, 8.628, 7.704], [3.912, 6.239, 7.645], [3.506, 4.11, 10.3], [4.412, 9.324, 9.236], [3.224, 6.437, 11.529], [8.556, 4.02, 8.466], [9.779, 0.637, 7.654], [6.076, 2.995, 14.313], [9.883, 6.521, 12.396], [2.232, 6.563, 5.648], [0.203, 2.242, 10.101], [5.583, 5.321, 9.521], [9.525, 9.106, 11.975], [8.568, 3.45, 10.012], [10.434, 7.836, 11.616], [7.074, 5.351, 5.218], [8.817, 5.601, 8.789], [10.109, 3.575, 12.36], [9.993, 3.36, 5.981], [0.364, 4.859, 10.121], [2.196, 1.24, 11.24], [3.708, 4.437, 5.693], [0.558, 10.18, 9.634], [3.584, 1.677, 6.301], [9.774, 5.35, 14.669], [7.146, 3.866, 5.887], [2.406, 3.856, 12.447], [3.22, 8.896, 10.252], [8.292, 9.883, 9.637], [2.987, 8.056, 11.633], [5.812, 2.971, 5.656], [8.504, 7.788, 14.218], [0.761, 6.579, 23.729], [7.765, 6.579, 23.722], [4.264, 10.46, 22.251], [6.014, 2.625, 23.352], [7.764, 10.462, 22.253], [6.014, 4.095, 21.959], [9.516, 6.624, 21.766], [9.513, 2.624, 23.358], [6.108, 4.997, 18.451], [5.911, 6.535, 19.697], [7.79, 10.184, 16.397], [9.535, 1.513, 19.639], [6.015, 6.623, 21.766], [9.515, 4.096, 21.968], [4.304, 4.111, 18.088], [4.216, 2.682, 19.709], [0.841, 5.388, 20.068], [4.379, 9.22, 18.687], [7.764, 5.21, 22.249], [7.76, 3.772, 23.779], [9.669, 2.55, 17.804], [0.764, 5.212, 22.254], [2.496, 1.392, 19.62], [9.57, 0.066, 18.158], [0.971, 7.904, 19.527], [7.717, 3.904, 17.562], [0.688, 3.895, 18.119], [0.741, 0.218, 20.11], [4.271, 0.195, 20.161], [2.511, 1.376, 21.769], [2.513, 9.348, 21.968], [5.944, 1.631, 19.558], [7.759, 0.111, 20.042], [7.172, 5.049, 16.07], [0.762, 10.462, 22.255], [6.016, 1.372, 21.769], [9.66, 6.539, 19.589], [2.51, 6.626, 21.771], [2.262, 5.298, 17.916], [4.264, 5.211, 22.25], [2.537, 2.591, 17.787], [4.266, 6.577, 23.724], [4.311, 1.881, 12.546], [9.513, 9.347, 21.963], [4.265, 3.77, 23.777], [6.265, 8.116, 18.536], [6.015, 9.344, 21.962], [7.731, 9.496, 18.277], [7.802, 5.924, 20.17], [7.705, 2.657, 19.464], [0.763, 1.33, 23.729], [6.184, 9.784, 14.08], [0.743, 9.235, 18.008], [2.514, 2.624, 23.355], [7.359, 0.632, 11.806], [7.762, 9.021, 23.779], [0.761, 9.022, 23.78], [3.98, 0.879, 15.822], [7.552, 5.414, 13.306], [2.576, 6.696, 19.617], [2.513, 7.875, 23.356], [4.264, 9.019, 23.778], [0.764, 3.772, 23.782], [5.717, 2.7, 17.605], [7.764, 1.329, 23.728], [0.8, 2.7, 19.734], [4.263, 1.328, 23.724], [2.514, 4.097, 21.966], [9.513, 1.375, 21.772], [6.014, 7.873, 23.352], [9.513, 7.873, 23.352], [2.579, 10.221, 18.302], [9.179, 0.634, 14.293], [4.29, 5.072, 16.228], [0.74, 4.211, 14.033], [2.159, 1.635, 15.913], [5.529, 7.179, 14.037], [5.953, 5.222, 14.541], [2.029, 5.662, 14.54], [9.482, 5.077, 18.159], [5.849, 0.13, 18.122], [9.16, 8.083, 18.43], [2.62, 6.454, 16.229], [4.923, 4.658, 12.562], [4.214, 7.927, 20.19], [9.324, 1.036, 16.215], [0.858, 3.342, 15.943], [0.811, 0.292, 16.342], [4.154, 5.342, 19.969], [1.199, 7.871, 16.666], [8.274, 9.627, 13.42], [3.546, 7.559, 17.833], [7.831, 2.39, 16.177], [5.989, 1.198, 15.73], [6.294, 2.687, 12.208]]}, "structure_after_r2SCAN": {"cell_angstrom": [10.5, 10.5, 29.0], "elements": "Si Si Si Si O Si O O O O O O O O Si O Si O O O O Si Si O Si O Si Si O Si O Si O O Si O O Si Si O Si O O O Si O Si O O O O O O O O Si O O O Si O O O O O O Si O O O Si O O O O Hf Hf Hf O O Hf O Hf O Hf O O Hf O O Hf Hf O O Hf Hf O O Hf Hf O O O O Hf O O Hf O Hf O O Hf O O O O O O O Hf O O O O Hf Hf O O O O O Hf Hf O O O O O O O O Hf Hf O O O Zr Zr O Zr O O O O Zr O O Zr O O O O Zr O O Ce Ce", "tags": "101101010100101010011001100100000010100100011100110111110010110101011110122222222111122111122121111111221112212121212212111211212211122212122222111111111111111111111111", "positions_angstrom": [[5.592, 8.511, 13.081], [0.029, 0.477, 6.209], [2.891, 2.099, 12.329], [1.33, 1.088, 9.844], [0.359, 4.674, 5.57], [10.093, 3.512, 10.711], [9.82, 3.483, 7.592], [5.869, 2.778, 10.035], [0.684, 6.24, 7.78], [6.673, 8.662, 11.756], [0.181, 1.954, 5.558], [3.672, 9.9, 7.861], [10.465, 7.402, 10.017], [10.15, 7.222, 5.581], [4.888, 3.867, 9.404], [7.643, 7.976, 5.659], [10.346, 6.041, 9.149], [6.54, 6.491, 7.457], [8.519, 3.264, 5.289], [5.6, 10.258, 9.87], [1.485, 8.231, 12.065], [5.299, 6.483, 8.469], [2.772, 0.63, 7.26], [2.064, 1.803, 13.699], [7.02, 9.96, 10.664], [7.267, 3.893, 7.511], [9.726, 9.904, 8.73], [3.585, 4.853, 11.693], [4.418, 3.445, 7.96], [9.18, 8.419, 6.085], [9.658, 9.838, 5.41], [4.358, 3.107, 6.39], [4.987, 6.878, 5.378], [2.139, 1.494, 8.488], [8.964, 6.212, 13.627], [1.559, 10.446, 6.418], [4.052, 8.723, 12.613], [0.732, 6.16, 6.15], [6.57, 6.749, 5.868], [5.256, 7.96, 9.051], [3.713, 6.039, 6.041], [9.44, 8.628, 7.704], [3.912, 6.239, 7.645], [3.549, 4.096, 10.257], [4.415, 9.319, 9.22], [3.228, 6.418, 11.48], [8.556, 4.02, 8.466], [9.779, 0.637, 7.654], [6.259, 2.976, 14.12], [10.031, 6.452, 12.389], [2.232, 6.563, 5.648], [0.201, 2.16, 10.119], [5.613, 5.325, 9.522], [9.51, 9.01, 11.941], [8.572, 3.42, 10.004], [10.491, 7.793, 11.602], [7.074, 5.351, 5.218], [8.817, 5.601, 8.789], [10.105, 3.518, 12.308], [9.993, 3.36, 5.981], [0.38, 4.796, 10.071], [2.316, 1.175, 11.125], [3.708, 4.437, 5.693], [0.572, 10.136, 9.62], [3.584, 1.677, 6.301], [9.842, 5.246, 14.604], [7.146, 3.866, 5.887], [2.477, 3.778, 12.359], [3.206, 8.873, 10.205], [8.3, 9.888, 9.627], [2.999, 8.038, 11.582], [5.812, 2.971, 5.656], [8.594, 7.7, 14.194], [0.964, 6.414, 23.332], [7.967, 6.413, 23.325], [4.467, 10.295, 21.854], [6.216, 2.459, 22.955], [7.966, 10.297, 21.856], [6.216, 3.93, 21.562], [9.719, 6.458, 21.369], [9.716, 2.459, 22.961], [6.281, 4.846, 18.145], [6.11, 6.429, 19.309], [8.058, 10.087, 15.907], [9.707, 1.404, 19.277], [6.218, 6.457, 21.369], [9.717, 3.93, 21.571], [4.467, 3.985, 17.778], [4.413, 2.546, 19.399], [1.032, 5.24, 19.676], [4.614, 9.104, 18.289], [7.967, 5.044, 21.852], [7.962, 3.607, 23.382], [9.853, 2.51, 17.529], [0.967, 5.046, 21.857], [2.706, 1.261, 19.254], [9.713, 0.019, 17.767], [1.172, 7.774, 19.19], [7.938, 3.855, 17.265], [0.897, 3.809, 17.855], [0.924, 0.04, 19.688], [4.51, 0.054, 19.767], [2.713, 1.21, 21.372], [2.715, 9.183, 21.571], [6.143, 1.498, 19.186], [7.944, -0.037, 19.643], [7.348, 5.023, 15.838], [0.964, 10.297, 21.858], [6.218, 1.207, 21.372], [9.869, 6.453, 19.205], [2.713, 6.461, 21.374], [2.452, 5.222, 17.56], [4.466, 5.045, 21.853], [2.735, 2.515, 17.492], [4.468, 6.412, 23.327], [4.467, 1.892, 12.396], [9.716, 9.181, 21.566], [4.467, 3.604, 23.38], [6.504, 8.01, 18.167], [6.217, 9.179, 21.565], [7.94, 9.401, 17.825], [8.007, 5.828, 19.764], [7.887, 2.544, 19.152], [0.966, 1.164, 23.332], [6.223, 9.724, 13.983], [0.897, 9.172, 17.71], [2.716, 2.459, 22.958], [7.367, 0.594, 11.79], [7.965, 8.855, 23.382], [0.963, 8.857, 23.383], [4.163, 0.731, 15.579], [7.645, 5.406, 13.12], [2.784, 6.599, 19.236], [2.715, 7.709, 22.959], [4.467, 8.854, 23.381], [0.967, 3.607, 23.385], [5.868, 2.572, 17.29], [7.967, 1.164, 23.331], [1.007, 2.543, 19.424], [4.466, 1.162, 23.326], [2.716, 3.931, 21.568], [9.716, 1.21, 21.375], [6.217, 7.707, 22.955], [9.715, 7.708, 22.955], [2.799, 10.104, 17.942], [9.398, 0.656, 13.954], [4.465, 4.942, 15.92], [0.797, 4.153, 13.877], [2.362, 1.484, 15.651], [5.548, 7.15, 13.96], [6.046, 5.18, 14.366], [2.115, 5.606, 14.278], [9.699, 5.019, 17.79], [6.09, 0.016, 17.697], [9.402, 8.027, 18.062], [2.828, 6.418, 15.888], [4.983, 4.663, 12.474], [4.423, 7.824, 19.813], [9.57, 1.044, 15.853], [0.988, 3.178, 15.694], [0.993, 0.165, 16.051], [4.333, 5.221, 19.603], [1.449, 7.804, 16.392], [8.348, 9.554, 13.437], [3.83, 7.427, 17.472], [8.017, 2.322, 15.916], [6.162, 1.153, 15.44], [6.473, 2.713, 12.016]]}, "run_times": ["melt and quench of 2 cells with the learned potential PET-MAD, 64 runs (168 atoms): 2,177 to 7,781 s each on 4 vCPUs (AMD EPYC, Intel Xeon).", "r²SCAN relaxation, 128 runs (168 atoms): 385 to 3,536 s each on 16 vCPUs (AMD EPYC, Intel Xeon).", "HSE06 single point, 4 runs (168 atoms): 550 to 2,776 s each on 16 vCPUs (AMD EPYC, Intel Xeon)."]}